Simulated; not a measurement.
{"formula": "Cu2CdSiS4", "space_group": "Pmn2_1", "property": "self-trapping of a carrier as a small polaron", "of": {"carrier": "electron"}, "method": {"name": "r²SCAN supercell at one k-point, searched from several distortions in PBEsol, with the carrier's self-interaction avoided by taking its energy from an orbital of the distorted, neutral cell and its forces from a run with a twentieth of it", "program": "VASP 6.6.1, with our DFT code for the permittivities", "known_error": "In 34 cases in oxides and halides, of which only three were free holes, it agreed with measurement on whether a carrier traps itself."}, "notes": ["A starting distortion around a single atom was calculated for Cd and Si, and for no other element.", "Only a few of the crystal's bonds and sites were distorted, so a trap elsewhere isn't ruled out.", "The remaining notes are on the crystal's structure and ground state.", "r²SCAN puts Cu's and Ag's filled d levels too high, so such a compound's gap is typically 0.6 to 1.1 eV too narrow, and can close."], "structure": {"cell": {"a": 7.611, "b": 6.44, "c": 6.239}, "sites": [["Cu", "4b", 0.2484, 0.1752, 0], ["Cd", "2a", 0, 0.3468, 0.4969], ["Si", "2a", 0, 0.6809, 0.9934], ["S", "2a", 0, 0.359, 0.9042], ["S", "2a", 0, 0.7086, 0.3361], ["S", "4b", 0.2238, 0.8405, 0.8653]], "relaxed_in": "r²SCAN", "starting_structure": "a calculated one from the Materials Project"}, "values": {"trapping_energy_eV": 0.0}, "ground_state": {"method": "r²SCAN", "program": "our DFT code", "energy_above_hull_meV_per_atom": 0, "magnetic_order": "none"}, "notes_on_the_results": {"notes": ["The supercell has 64 atoms, and its images lie 11.8 Å apart. In that cell, at one mean-value k-point, away from Γ, VASP relaxed two starting distortions with PBEsol, in which none bound the electron, and then the likeliest of them with r²SCAN. In r²SCAN, at that k-point, the undistorted cell's lowest empty orbital is 45% on S, 40% on Cd and 10% on Si, counting only what lies within spheres about the atoms, which would miss much of it if it is s-like.", "No self-trapped electron was found. From the likeliest starting structure it spread too far to count as localised in both functionals, even when the forces that it exerts on the atoms were artificially increased. So the trapping energy is given as 0. A large polaron, wider than the cell, isn't ruled out."]}, "run_times": {"this_property": ["Our DFT code, r²SCAN single point (16 atoms, 36 k-points): 34 s on 4 vCPUs (Intel Xeon).", "Our DFT code, r²SCAN DFPT Γ-point phonons, permittivity and Born charges with their ground state (16 atoms, 72 k-points, 72-point k-mesh for the density and further k-points of its own for the field's response): 86 s on 16 vCPUs (AMD EPYC).", "pydefect, finite-size charge corrections: 3 s on 4 vCPUs (AMD EPYC)."]}}